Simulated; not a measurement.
{"formula": "LaOs4Sb12", "space_group": "Im-3", "property": "sound speeds, the Debye temperature, and rough estimates of the thermal conductivity", "method": {"name": "Christoffel's equation for sound, starting from the crystal as relaxed in vdW-DF-cx", "program": "VASP 6.6.1", "run_in": "vdW-DF-cx", "by_quantity": ["Debye temperature, longitudinal speed of sound, transverse speed of sound: vdW-DF-cx, from the elastic constants"], "in_general": "The elastic constants, from strained cells in the ground state's own method, give the speeds and the Debye temperature. Cahill's model gives the conductivity of a glass, and Slack's formula a rough one for the crystal, with no scattering calculated and the anharmonicity guessed from Poisson's ratio. In our test on 51 measured crystals, with r²SCAN's elastic constants, Slack's was typically off by a factor of 2.6, either way. The ground state's own program gives the stresses. Our own scripts fit the elastic constants to them, and apply the published formulas."}, "structure": {"cell": {"a": 9.332}, "sites": [["La", "2a", 0, 0, 0], ["Os", "8c", 0.25, 0.25, 0.25], ["Sb", "24g", 0, 0.1571, 0.3401]], "relaxed_in": "vdW-DF-cx", "starting_structure": "a calculated one from the Materials Project"}, "values": {"longitudinal_sound_speed_of_a_polycrystal_in_km/s": 4.38, "shear_sound_speed_of_a_polycrystal_in_km/s": 2.42, "Debye_mean_of_the_sound_speeds_in_km/s": 2.67, "highest_sound_speed_in_any_direction_in_km/s": 4.79, "lowest_sound_speed_in_any_direction_in_km/s": 2.12, "acoustic_impedance_of_a_polycrystal_in_MRayl": 42.3, "Debye_temperature_from_the_elastic_constants_in_K": 276, "least_lattice_thermal_conductivity_at_300_K_by_Cahill's_model_in_W/(m_K)": 0.58, "lattice_thermal_conductivity_at_300_K_by_Slack's_formula_in_W/(m_K)": null}, "notes_on_the_results": {"notes": ["Sound, from the elastic constants by VASP's vdW-DF-cx: in a polycrystal 4.38 km/s lengthwise and 2.42 in shear, from a bulk modulus of 110 GPa, a shear modulus of 56.5 GPa and a density of 9.65 g/cm³. Its acoustic impedance is 42.3 MRayl.", "The three waves' speeds in km/s are 4.79, 2.12 and 2.12 along a. Over all directions they range from 2.12 to 4.79.", "Debye temperature: 276 K, from a mean speed of 2.67 km/s, which is over the single crystal's directions and weights the slowest waves most.", "Cahill's model gives 0.58 W/(m K) at 300 K for the conductivity that its lattice would have as a glass, which is roughly the least that it could have.", "In vdW-DF-cx it is a metal, whose electrons carry and scatter heat, so Slack's estimate is left out."]}, "run_times": {"this_calculation": ["The learned potential PET-OMat, finite-difference Hessian to precondition DFT's relaxation, 2 runs (17 atoms): 12 to 13 s each on 4 vCPUs (AMD EPYC).", "VASP, vdW-DF-cx relaxation in a fixed cell for the elastic constants, 2 runs (17 atoms, 7×7×7 k-mesh): 39 min (4 steps) and 40 min (3 steps) on 32 vCPUs (AMD EPYC).", "Together these used 43 vCPU-hours."]}}